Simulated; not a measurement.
{"formula": "Hf2FePdSb2", "space_group": "I-42d", "property": "dielectric response", "method": {"name": "r²SCAN perturbation theory, at 0 K", "program": "dft"}, "notes": ["In our tests on crystals that have gaps under 1.5 eV and no Pb or Bi, the electronic permittivity was up to 40% off.", "The indices and the reflectance, at normal incidence, hold well below the gap and above the vibrations, and the polarisability is by Clausius and Mossotti's relation. A single permittivity is a mean over directions, and the single index and the reflectance follow from the mean electronic permittivity. The principal indices are listed lowest first, and the birefringence is their spread.", "Tensors have x along a and y in the plane of a and b, and a Born tensor is that of the atom at its site's listed position, with a row for each direction of the field.", "The listed frequencies are harmonic, at Γ and transverse, with each degenerate set given once. Stability away from Γ wasn't calculated.", "The static permittivity is for a cell that keeps its shape, so it leaves out any part from a piezoelectric strain.", "The values leave out spin–orbit coupling."], "caution": "Some of these results are doubtful; see the notes after them.", "structure": {"cell": {"a": 6.207, "c": 12.28}, "sites": [["Hf", "8d", 0.2379, 0.25, 0.125], ["Fe", "4a", 0, 0, 0], ["Pd", "4b", 0, 0, 0.5], ["Sb", "8d", 0.7655, 0.25, 0.125]], "relaxed_in": "r²SCAN", "starting_structure": "a calculated one from the Open Quantum Materials Database"}, "values": {"static_permittivity": 26.4, "electronic_permittivity": 17.6, "ionic_permittivity": 8.86, "refractive_index": 4.19, "principal_refractive_indices": [4.188, 4.192, 4.192], "birefringence": 0.005, "reflectance_below_the_gap": 0.378, "electronic_polarisability_Å3_per_formula_unit": 23.9, "static_permittivity_tensor": [[26.0, 0, 0], [0, 26.0, 0], [0, 0, 27.3]], "electronic_permittivity_tensor": [[17.6, 0, 0], [0, 17.6, 0], [0, 0, 17.5]], "born_charges_e": [{"site": "Hf", "mean": 3.07, "tensor": [[2.95, 0, 0], [0, 3.15, 0.83], [0, 0.85, 3.1]]}, {"site": "Fe", "mean": -6.59, "tensor": [[-6.59, 0.31, 0], [-0.31, -6.59, 0], [0, 0, -6.58]]}, {"site": "Pd", "mean": -3.22, "tensor": [[-3.17, -0.08, 0], [0.08, -3.17, 0], [0, 0, -3.32]]}, {"site": "Sb", "mean": 1.83, "tensor": [[1.91, 0, 0], [0, 1.75, 0.24], [0, 0.38, 1.85]]}], "infrared_active_frequencies_cm-1": [96, 101, 124, 138, 141, 151, 166, 166, 187, 200, 203, 227, 232, 254], "permittivity_that_each_adds": [0.36, 0.07, 0.41, 0.31, 0.09, 0.0, 0.14, 0.21, 0.28, 0.13, 0.05, 2.61, 1.43, 2.76], "other_optical_frequencies_cm-1": [89, 98, 99, 102, 144, 187, 200, 200, 203, 260], "highest_polar_longitudinal_frequency_cm-1": 291}, "ground_state": {"method": "r²SCAN", "program": "dft", "energy_above_hull_meV_per_atom": 0, "magnetic_order": "none"}, "notes_on_the_results": {"notes": ["The k-mesh may be coarse for the vibrations. It wasn't refined further, since a small error in their forces would change the static permittivity by under 4%.", "The least direct gap is only 1.14 eV in r²SCAN, whose gaps are usually too narrow, so the electronic permittivity and the figures that grow with it may be too large. In our tests r²SCAN's ε∞ was 7% above measurement in GaAs, but 29% in Cu₂O, whose band edge has d states.", "Of the 8.86 that the ions add to the mean permittivity, 2.76 comes from the vibration at 254 cm⁻¹ (kinetic energy 90% Fe), 2.61 from that at 227 cm⁻¹ (83% Fe and 12% Sb) and 1.43 from that at 232 cm⁻¹ (90% Fe). The lowest vibration that adds 0.1 or more is at 96 cm⁻¹ (74% Hf and 25% Sb), and adds 0.36. The polar vibrations' mean frequency, weighted by what each adds and taken over inverse squares, is 192 cm⁻¹.", "The lowest optical vibration's kinetic energy is 68% Hf and 32% Sb, and the highest one's 95% Fe.", "The remaining notes are on the crystal's structure and ground state.", "Without spin–orbit coupling, a narrow gap in r²SCAN of a compound of Sb, Te, Hg or Tl can be too wide as well as too narrow."], "on_the_method": {"known_error": "In our tests against measurements, in r²SCAN, electronic permittivities over 5, in transition metals' compounds, were typically 16% too high (12 crystals), and static ones from 20 to 40 were 16% off (20, mostly measured at room temperature)."}}, "run_times": {"this_property": ["r²SCAN DFPT Γ-point phonons, permittivity and Born charges with their ground state (12 atoms, 5×5×5 k-mesh, further k-points of its own for the field's response): 76 s on 16 vCPUs (AMD EPYC)."]}}